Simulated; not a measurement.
{"formula": "Cu3CrSe4", "space_group": "I-42m", "property": "orbital make-up of the electronic states", "method": {"name": "r²SCAN, with Löwdin's projections of the states", "program": "our DFT code", "known_error": "In our tests on 61 crystals, our DFT code and VASP agreed within 0.05 eV on a centre and 1 point on a share nine times in ten, but another choice of orbitals often changes a share by 10 to 60% of itself, and typically moves a centre by 0.1 eV, or by 0.3 for an early metal's d and 0.7 for a metal's p."}, "notes": ["Our DFT code projects the states on free atoms' orbitals, made orthogonal by Löwdin's method, and our own script averages over energy, so counts and shares are approximate.", "A shell's centre is the mean energy of the middle 80% of its filled states, over all its element's atoms, and its marks are the means around their 10% and 90% points. Its count includes its share of the bonds, so a formally empty shell has one too.", "Energies are from the Fermi level, and states are counted down to −12 eV, or −17 for Cr 3d and Se 4p. A shell may have gaps between its marks, so its centre is a mean and needn't be a level. Weight in a distant band can pull a mark far out, and the centre too.", "Densities of states are of both spins, and are converged to about 5%, except beside narrow peaks and in dips. Those at the Fermi level are averaged over about 0.1 eV, so beside a steep edge they take in its tail.", "The rest of the states lies in shells that aren't named, such as most elements' outer s, or in no orbital, as between the atoms. Most metals' empty p shells aren't projected on, so their neighbours' counts and shares take in part of that weight.", "These states are calculated without spin–orbit coupling, which would split Se 4p.", "The remaining notes are on the crystal's structure and ground state.", "Without a U, r²SCAN can turn an insulating sulfide or selenide with moments into a metal, as r²SCAN did GaV₄S₈ in our tests, though most such metals had no gap in HSE06 either.", "r²SCAN can give a metal moments that are too large, or that the real one lacks, and can choose the wrong order."], "caution": "The crystal's structure or ground state is in some doubt; see the notes after the results.", "structure": {"cell": {"a": 5.511, "c": 10.924}, "sites": [["Cu", "2a", 0, 0, 0], ["Cu", "4d", 0, 0.5, 0.25], ["Cr", "2b", 0, 0, 0.5], ["Se", "8i", 0.246, 0.246, 0.3762]], "relaxed_in": "r²SCAN", "starting_structure": "a calculated one from the Open Quantum Materials Database"}, "values": {"filled_shells": {"Cu 3d": {"electrons_per_atom": 9.6, "centre_eV": -2.23, "lower_mark_eV": -3.7, "upper_mark_eV": -0.9}, "Cr 3d": {"electrons_per_atom": 4.8, "centre_eV": -2.24, "lower_mark_eV": -4.7, "upper_mark_eV": -0.5}, "Se 4p": {"electrons_per_atom": 4.7, "centre_eV": -3.31, "lower_mark_eV": -5.0, "upper_mark_eV": -0.6}}, "states_at_the_fermi_level_per_eV_per_atom": 0.47, "mean_states_per_eV_per_atom_in_ranges_from_the_fermi_level": {"−1.5 to 0 eV": 1.06, "−0.3 to 0 eV": 0.89, "0 to 0.3 eV": 0.32, "0 to 1.5 eV": 0.3}, "shares_at_the_fermi_level_percent": {"Se 4p": 49, "Cu 3d": 33, "Cr 3d": 13, "the rest": 5}, "states_at_the_fermi_level_per_eV_per_atom_of_its_element": {"Cu 3d": 0.41, "Cr 3d": 0.48, "Se 4p": 0.46}}, "ground_state": {"method": "r²SCAN", "program": "our DFT code", "energy_above_hull_meV_per_atom": 102, "magnetic_order": "ferromagnetic", "kind_of_order_is_decided_in_this_method": false}, "notes_on_the_results": {"notes": ["Within 1.5 eV of the Fermi level the density of states, per eV and atom and averaged over about 0.1 eV, is highest (1.36) at the lower end of that range. Within 1.5 eV of the Fermi level it is lowest (0.16) at the upper end of that range.", "The remaining notes are on the crystal's structure and ground state.", "Another structure of this formula, one built by analogy with a form of Cu₃VSe₄, in space group P-43m, lies 57 meV per atom below the crystal.", "The magnetic order is undecided, since the lowest states are too close to rank with confidence."]}, "run_times": {"this_property": ["Our DFT code, r²SCAN single point with density of states (8 atoms, 7×7×7 k-mesh, 14×14×14 k-mesh for the density of states, spin-polarised): 1.9 min on 16 vCPUs (Intel Xeon)."]}}